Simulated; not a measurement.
{"formula": "BiSe", "space_group": "P-3m1", "property": "vacancy", "of": {"defect": "Se vacancy", "site": ["Se", "2d", "1/3", "2/3", 0.0585], "charge": 0}, "method": {"name": "r²SCAN+rVV10 supercell, relaxed in a fixed cell", "program": "dft", "known_error": "In 25 pure metals the vacancy's energy was 0.3 eV from the measured one on average and up to 1.1 eV off; no alloy or metallic compound was checked, and of magnetic compounds only two oxides, whose O vacancies were 0.3 and 0.9 eV too high."}, "notes": ["It is in a supercell of 84 atoms that repeats every 11.1 Å.", "Its cell was run without spin, so no moment was looked for.", "In the compound the chemical potential of Se is at most its element's, and wherever it is lower, the vacancy costs less by as much.", "An element's sites are numbered in the order in which the structure lists them.", "The values leave out spin–orbit coupling."], "caution": "The crystal's structure or ground state is in some doubt; see the notes after the results.", "values": {"formation_energy_with_its_atom_put_in_its_element_eV": 1.99, "the_same_with_no_atom_moved_eV": 2.1, "element_as": "trigonal Se (space group P3_121)", "change_of_net_moment_muB": null}, "structure": {"cell": {"a": 4.211, "c": 23.486}, "sites": [["Bi", "2c", 0, 0, 0.1227], ["Bi", "2d", "1/3", "2/3", 0.2838], ["Bi", "2d", "1/3", "2/3", 0.5375], ["Se", "2c", 0, 0, 0.3495], ["Se", "2d", "1/3", "2/3", 0.0585], ["Se", "2d", "1/3", "2/3", 0.7958]], "relaxed_in": "r²SCAN+rVV10", "starting_structure": "a calculated one from the Materials Project"}, "ground_state": {"method": "r²SCAN+rVV10", "program": "dft", "energy_above_hull_meV_per_atom": 5, "magnetic_order": "none"}, "notes_on_the_results": {"notes": ["Of the sites that DFT relaxed, the cheapest is Se2.", "Relaxing moves the nearest atoms: 3 Bi by 0.15 Å inwards on average.", "A learned potential (PET-OMat) gave DFT its first guesses, and found no other low minimum by pushing the atoms around this vacancy. Also relaxed: Se1, 0.02 eV higher (its largest move is Bi's 0.22 Å); Se3, 0.37 eV higher (its largest move is Bi's 0.25 Å).", "The remaining notes are on the crystal's structure and ground state.", "Learned potentials relaxed some other structures of this formula and put them higher, and DFT didn't calculate them, so one may still be lower.", "The ground state's bands, in r²SCAN+rVV10, touch or overlap only slightly, and that functional can close a real gap."]}, "run_times": {"this_property": ["The learned potential PET-OMat, relaxations of a supercell with a vacancy (83 atoms, 3 defect positions): 60 s on 16 vCPUs (AMD EPYC).", "r²SCAN+rVV10 relaxation in a fixed cell, 5 runs (12 k-points): from 3.6 min (84 atoms, 5 steps) to 7.0 min (83 atoms, 11 steps) on 16 vCPUs, summing to 25 min.", "r²SCAN+rVV10 single point, 6 runs: from 37 s (12 atoms, 504 k-points) to 9.2 min (83 atoms, 72 k-points) on 16 vCPUs (AMD EPYC), summing to 24 min.", "r²SCAN+rVV10 single point (12 atoms, 84 k-points): 34 s on 4 vCPUs (AMD EPYC).", "Together these used 13 vCPU-hours.", "Its runs, timed or not, include those on the perfect crystal, but not any shared ones behind its element's energy."]}}